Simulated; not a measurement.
{"formula": "Li5UO5", "space_group": "C2/m", "property": "relaxed structure and formation energy", "method": {"name": "r²SCAN+U (U = 1 eV on uranium)", "program": "dft", "known_error": "On oxides and halides of Ce and uranium in our tests, it missed measured formation enthalpies by 0.04 eV per atom on average."}, "notes": ["A learned potential took the relaxation's first steps, and DFT finished it. No distortion of lower symmetry was looked for, except any that an order of spins or orbitals brings, so the crystal may be unstable against one.", "The values with spin–orbit coupling rest on a further run, with no atom moved and the spins started along c. All the others leave it out.", "The hull is built from a list of measured and predicted phases of these elements, in the same method. Most of those were relaxed by a learned potential and then loosely by DFT, which in a few left the potential's cell as it was.", "The energies of the metals with a U, and of O₂, F₂ and Cl₂, each have a shift that is fitted to measured formation enthalpies.", "A label such as Li1 counts that element's sites, in the structure's order.", "The formation energy is relative to bcc Li, uranium's fitted energy and O₂'s fitted energy.", "Our list of phases has no other structure of this formula, so none was compared.", "The moments on uranium are the spins alone, without the orbital moment, which opposes the spin and is usually as large or larger. The real moments on uranium, and their order, may be quite different, or they may vanish.", "Uranium has no stable isotope, so this crystal is radioactive.", "Its gap is called direct or indirect in the zone of the magnetic cell, which is twice as large as the crystal's primitive cell and folds its bands.", "The formation energy isn't corrected for spin–orbit coupling.", "In our tests on UO₂, CeO₂ and CeF₃, the gap in r²SCAN+U was about 1 to 3 eV too narrow (against the measured gaps in Chen and Kaltsoyannis, J. Phys. Chem. C 126, 11426, 2022; Lukens et al., Chemical Science, 2023; and Itoh et al., Journal of Luminescence, 2009).", "With spin–orbit coupling a gap in r²SCAN+U is usually too narrow, so it needn't be nearer the real one than the gap without.", "r²SCAN+U can choose the wrong magnetic order, or give one to a crystal that really has none."], "caution": "Some of these results are doubtful; see the notes after them.", "structure": {"cell": {"a": 10.051, "b": 4.341, "c": 6.04, "beta": 110.93}, "sites": [["Li", "2a", 0, 0, 0], ["Li", "4i", 0.2823, 0, 0.1553], ["Li", "4i", 0.3104, 0, 0.6401], ["U", "2c", 0, 0, 0.5], ["O", "2d", 0, 0.5, 0.5], ["O", "4i", 0.1485, 0, 0.3173], ["O", "4i", 0.1716, 0, 0.8233]], "relaxed_in": "r²SCAN+U (U = 1 eV on uranium)", "before_relaxation": {"source": "a calculated one from the Alexandria database", "space_group": "C2/m", "cell": {"a": 10.132, "b": 4.358, "c": 6.084, "beta": 110.31}, "sites": [["Li", "2a", 0, 0, 0], ["Li", "4i", 0.285, 0, 0.1566], ["Li", "4i", 0.3109, 0, 0.6392], ["U", "2c", 0, 0, 0.5], ["O", "2d", 0, 0.5, 0.5], ["O", "4i", 0.1483, 0, 0.3194], ["O", "4i", 0.1681, 0, 0.8229]]}}, "values": {"formation_energy_eV_per_atom": -2.593, "energy_above_hull_meV_per_atom": 12, "band_gap_eV": 2.7, "gap_is_direct": false, "least_direct_gap_eV": 2.72, "density_g_per_cm3": 4.76, "volume_Å3_per_atom": 11.19, "magnetic_order": "antiferromagnetic", "kind_of_order_is_decided_in_this_method": true, "net_moment_μB_per_formula_unit": 0.0, "band_gap_with_spin_orbit_eV": 2.31, "dimensions_of_bonding": 3, "is_polar": false, "nearest_neighbours_Å": {"Li–O": 1.91, "U–O": 2.09}, "neighbours": {"Li1": "4 O (2 at 1.96 and 2 at 2.33 Å, the nearest two 180° apart) [LiO₄ square, uneven bonds]", "Li2": "5 O (2 at 1.91 to 1.92 and 3 at 2.21 to 2.42 Å, the nearest two 106° apart) [LiO₅ square pyramid]", "Li3": "5 O at 2.05 to 2.35 Å [LiO₅ square pyramid]", "U": "6 O (2 at 2.09, 2 at 2.15 and 2 at 2.17 Å) [UO₆ octahedron]", "O1": "2 U at 2.17 Å and 4 Li (2 at 2.35 and 2 at 2.42 Å)", "O2": "5 Li at 1.92 to 2.21 Å and 1 U at 2.15 Å", "O3": "5 Li at 1.91 to 2.33 Å and 1 U at 2.09 Å"}, "shortest_distances_of_other_pairs_Å": {"Li–Li": 2.65, "Li–U": 2.93}, "lowest_mixture_of_other_formulas": [{"formula": "Li7UO6", "space_group": "P1", "share_of_atoms": 0.636, "formation_energy_eV_per_atom": -2.484, "structure_is_by_analogy": true}, {"formula": "Li3UO4", "space_group": "I4/mmm", "share_of_atoms": 0.364, "formation_energy_eV_per_atom": -2.817, "structure_is_from": "the Materials Project"}], "energy_above_that_mixture_meV_per_atom": 12}, "notes_on_the_results": {"notes": ["Through its 4 O, Li1 shares edges with 2 Li and 2 U, and corners with 12 Li (Li–O–Li 98 to 177°). Through its 5 O, Li2 shares edges with 6 Li and 2 U, and corners with 7 Li (Li–O–Li 98 to 180°) and 2 U. Through its 5 O, Li3 shares edges with 5 Li and 3 U, and corners with 9 Li (Li–O–Li 99 to 180°). Through its 6 O, U shares edges with 12 Li, and corners with 4 Li and 2 U (U–O–U 180°).", "The relaxed crystal is itself among the listed phases, one from Alexandria.", "Occupations of the f shells' natural orbitals, out of 1 for each spin, with U = 1 eV on uranium: U, majority 1.00, 0.27, 0.23, 0.20, 0.09, 0.08, 0.07 and minority 0.21, 0.18, 0.15, 0.09, 0.08, 0.07, 0.00. These 5f orbitals are found without spin–orbit coupling, which would mix them, so the real states are combinations of them.", "The electrons with a U may settle in several states, and this is the lowest that a search found in this cell."]}, "run_times": {"relaxation_and_ground_state": ["The learned potential PET-OMat, first guess at the structure, which DFT may not use (11 atoms): 10 s on 4 vCPUs (AMD EPYC).", "r²SCAN+U single point, 12 runs: from 12 s (11 atoms, 72 k-points, light settings) to 43 s (22 atoms, 36 k-points, spin-polarised, light settings) on 4 vCPUs (Intel Xeon), summing to 5.4 min.", "r²SCAN+U single point, 4 runs (spin-polarised): from 13 s (22 atoms, 50 k-points, light settings) to 28 s (22 atoms, 144 k-points) on 16 vCPUs (Intel Xeon), summing to 78 s.", "r²SCAN+U search for the lowest filling of the orbitals, 2 runs (spin-polarised, light settings): 28 s (22 atoms, 12 k-points) and 1.8 min (11 atoms, 30 k-points) on 4 vCPUs (Intel Xeon).", "r²SCAN+U relaxation (11 atoms, 72 k-points, spin-polarised, 7 steps): 47 s on 16 vCPUs (Intel Xeon).", "r²SCAN+U single point with band energies, 3 runs (22 atoms, spin-polarised): from 18 s (32 k-points, bands at 12 k-points) to 61 s (144 k-points, bands at 142 k-points) on 16 vCPUs (Intel Xeon), summing to 2.1 min.", "r²SCAN+U+SOC single point with band energies, 2 runs (22 atoms, 32 k-points): 2.2 min (bands at 12 k-points) and 12 min (with a search for the band edges over many further k-points) on 16 vCPUs (Intel Xeon).", "Together these used 5.5 vCPU-hours."]}}